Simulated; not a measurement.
{"formula": "Fe4CoB2P", "space_group": "I4/mcm", "property": "electric field gradients and quadrupole couplings", "method": {"name": "r²SCAN", "program": "dft", "known_error": "In our tests on 74 crystals, none a known magnet or with a U, 83 quadrupole couplings lay typically 10% from the measured ones, but small ones can be far off, and in four salts with nearly degenerate d orbitals Fe's Mössbauer splittings were mostly 1.6 to 3 times too large."}, "notes": ["The gradients are for atoms at rest. Vzz is the tensor's principal value of largest size. A coupling is the size of eQVzz/h, for the isotope's tabulated quadrupole moment Q (Stone, IAEA, INDC(NDS)-0833, 2021).", "The gradients are those of the magnetic state, whose order, uneven filling of the orbitals or slight distortion can give a site a gradient or an asymmetry that the structure's symmetry forbids. Where it makes a site's atoms differ, the largest is given. An NQR line leaves out the hyperfine field of that order, which would split it.", "The remaining notes are on the crystal's structure and ground state.", "r²SCAN puts the magnetic metals Cr, Fe and Co too low in energy beside many of their compounds, so one that has been made can seem unstable, most of all where that element is among its competing phases.", "r²SCAN can give a metal moments that are too large, or that the real one lacks, and can choose the wrong order."], "caution": "Some of these results are doubtful; see the notes after them.", "structure": {"cell": {"a": 5.398, "c": 10.393}, "sites": [["Fe", "16l", 0.1682, 0.6682, 0.14], ["Co", "4c", 0, 0, 0], ["B", "8h", 0.3795, 0.8795, 0], ["P", "4a", 0, 0, 0.25]], "relaxed_in": "r²SCAN", "starting_structure": "a calculated one from the Materials Project"}, "values": {"sites": {"Fe": {"Vzz_1e21_V_per_m2": 2.24, "asymmetry": 0.49}, "Co": {"Vzz_1e21_V_per_m2": 4.0, "asymmetry": 0.0, "isotope": "59Co", "quadrupole_coupling_size_MHz": 40.6, "highest_NQR_line_MHz": 8.7}, "B": {"Vzz_1e21_V_per_m2": 0.2, "asymmetry": 0.41, "Vzz_axis": "at right angles to c (towards a neighbouring B)", "isotope": "11B", "quadrupole_coupling_size_MHz": 0.193, "highest_NQR_line_MHz": 0.099}, "P": {"Vzz_1e21_V_per_m2": 2.91, "asymmetry": 0.0}}}, "ground_state": {"method": "r²SCAN", "program": "dft", "energy_above_hull_meV_per_atom": 59, "magnetic_order": "ferromagnetic"}, "notes_on_the_results": {"notes": ["By Löwdin's projections, B's p orbital along the axis of Vzz holds 0.90 electrons, and the two across it 1.00 each on average. These counts move charge from anions to cations, so they compare only between sites with like neighbours, and to about 0.03 electron. In our tests an imbalance of under 0.2 electron followed the gradient poorly.", "At Fe, Co and P, a coarser mesh of k-points may change the gradient by up to a quarter, or by 0.04 × 10²¹ V/m² where it is small."]}, "run_times": {"this_property": ["r²SCAN single point with electric field gradients, 2 runs (16 atoms, spin-polarised): 26 s (600 k-points) and 45 s (1,200 k-points) on 16 vCPUs (AMD EPYC).", "r²SCAN single point (16 atoms, 600 k-points, spin-polarised): 30 s on 16 vCPUs (AMD EPYC).", "Together these used 27 vCPU-minutes."]}}